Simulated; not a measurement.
{"formula": "Ba4TiRu3O12", "space_group": "R-3m", "property": "surface energy and band edges", "of": {"face": "(1 0 -1 1)", "terminations": ["Ti, with Ba at 0.62 Å beneath it as cut", "Ba, with O at 0.09 Å beneath it as cut"]}, "method": {"name": "r²SCAN on a slab, with HSE06 for the band edges that are marked so", "program": "dft", "known_error": "Magnets with a gap are untested, and on ten faces of other crystals ionisation energies were on average 0.8 eV too low in r²SCAN and 0.4 eV off in HSE06, and up to 1.7 and 1.1 too low."}, "notes": ["The slab was started in the crystal's magnetic order, and no other was tried at the face.", "The band edges given are the crystal's own.", "The surface stress is rough: in our test on one face of a metal, it went from 0.8 to 1.9 N/m with the mesh and the thickness.", "The moments are sizes, for each element's outermost atoms, however deep those lie. Each is within a sphere whose radius is about 0.4 of its atom's shortest bond, so a change in that bond at the face changes the value by that alone.", "The cut breaks 25.3 Ba–O (2.82 to 3.01 Å) and 5.4 Ti–O (1.98 Å) bonds per nm², for the two new faces together.", "The slab's two sides differ, so its energy and stress are their means, and any pair of numbers is in the order of the terminations.", "The slab's atoms weren't shaken in DFT, so any distortion that orders the orbitals at the face may have been missed. In our tests with a U on six faces whose ions have a choice of orbitals, shaking lowered two surface energies, by 12 and 23%.", "The slab is bare and stoichiometric. A learned potential (PET-OMat) chose its cut and starting positions, from which r²SCAN relaxed it, with its middle held. A reconstruction may have been missed.", "The remaining notes are on the crystal's structure and ground state.", "r²SCAN can choose the wrong magnetic order, or give one to a crystal that really has none."], "caution": "Some of these results are doubtful; see the notes after them.", "structure": {"cell": {"a": 5.729, "c": 28.514}, "sites": [["Ba", "6c", 0, 0, 0.1262], ["Ba", "6c", 0, 0, 0.289], ["Ti", "3a", 0, 0, 0], ["Ru", "3b", 0, 0, 0.5], ["Ru", "6c", 0, 0, 0.4109], ["O", "18h", 0.1556, 0.8444, 0.4547], ["O", "18h", 0.1645, 0.8355, 0.0391]], "relaxed_in": "r²SCAN", "starting_structure": "a guess, made by putting other elements into another crystal's structure, and relaxing or resizing it with learned potentials", "slab": {"atoms": 100, "thickness_A": 24.4, "surface_cell": {"a": 5.73, "b": 10.06, "gamma": 106.5}}}, "values": {"mean_surface_energy_J_per_m2": 1.13, "ionisation_energy_eV": [3.32, 3.22], "electron_affinity_eV": [2.99, 2.89], "ionisation_energy_hse06_eV": [4.6, 3.86], "electron_affinity_hse06_eV": [3.26, 2.52], "work_function_eV": [3.14, 3.05], "mean_tensile_surface_stress_averaged_over_directions_N_per_m": 0.0, "outer_atoms_move_out_from_slab_middle_A": [{"Ti": -0.32}, {"Ba": -0.13}], "moment_within_spheres_of_topmost_atoms_μB": [{"Ru": 0.71}, {"Ru": 1.25}], "their_moment_within_spheres_in_the_crystal_μB": [{"Ru": 1.08}, {"Ru": 1.08}]}, "ground_state": {"method": "r²SCAN", "program": "dft", "energy_above_hull_meV_per_atom": 3, "magnetic_order": "antiferromagnetic"}, "notes_on_the_results": {"notes": ["Those differ slightly, which adds to the error of any difference between the runs, and can by itself fail a check.", "The slab has next to no gap. That may be because its faces have states of their own or charge passes between them, but also because its d or f electrons have filled other orbitals than in the crystal, so all its values are doubtful.", "HSE06 was run on a mesh that is coarse for a slab with no gap, so its band edges are less sure.", "HSE06 changes the step in potential across the face by 0.5 eV, far more than usual, so its band edges are less sure.", "The remaining notes are on the crystal's structure and ground state.", "Without a U, the gap in r²SCAN of a compound with moments on an open d shell can be several times too narrow.", "The ground state leaves out spin–orbit coupling, which is strong on Ru, and can change or remove the moments, and with them the order and any gap."]}, "run_times": {"this_property": ["The learned potential PET-OMat, first guess at the structure, which DFT may not use (20 atoms): 19 s on 4 vCPUs (AMD EPYC).", "The learned potential PET-OMat, screening and relaxations of candidate slabs, 4 runs: from 75 s (at most 96 atoms, 1 face) to 18 min (at most 200 atoms, 6 faces) on 16 vCPUs (AMD EPYC), summing to 25 min.", "r²SCAN single point, 23 runs (spin-polarised): from 33 s (40 atoms, 16 k-points, cell with vacuum) to 20 min (100 atoms, 60 k-points, cell with vacuum) on 16 vCPUs, summing to 1.7 h.", "r²SCAN single point, 2 runs (20 atoms, spin-polarised): 55 s (100 k-points) and 96 s (105 k-points) on 4 vCPUs (AMD EPYC).", "r²SCAN single point, 2 runs (60 k-points, spin-polarised, cell with vacuum): 7.1 min (100 atoms) and 12 min (120 atoms) on 32 vCPUs (AMD EPYC).", "r²SCAN relaxation in a fixed cell, 13 runs (spin-polarised, cell with vacuum): from 77 s (40 atoms, 49 k-points, 5 steps) to 18 min (120 atoms, 28 k-points, 6 steps) on 16 vCPUs (AMD EPYC), summing to 89 min.", "r²SCAN single point with band energies, 3 runs (100 atoms, bands at 18 k-points, spin-polarised, cell with vacuum): from 5.9 min (15 k-points) to 25 min (60 k-points) on 16 vCPUs (AMD EPYC), summing to 45 min.", "r²SCAN single point with band energies, 2 runs (20 atoms, bands at 1 k-point, spin-polarised): 17 s (32 k-points) and 24 s (64 k-points) on 4 vCPUs (AMD EPYC).", "HSE06 single point with band energies (20 atoms, 32 k-points, bands at 2 k-points, spin-polarised): 84 s on 16 vCPUs (AMD EPYC).", "HSE06 single point, 4 runs (spin-polarised, cell with vacuum): from 13 min (60 atoms, 6 k-points) to 18 min (60 atoms, 8 k-points) on 16 vCPUs (AMD EPYC), summing to 63 min.", "HSE06 single point (80 atoms, 12 k-points, spin-polarised, cell with vacuum): 20 min on 32 vCPUs (AMD EPYC).", "r²SCAN relaxation in a fixed cell (40 atoms, 16 k-points, spin-polarised, cell with vacuum, 10 steps): 7.2 min on 16 vCPUs (AMD EPYC).", "Together these used 109 vCPU-hours.", "These runs were for 5 cuts of its faces together."]}}